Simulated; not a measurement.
{"formula": "Fe3OF5", "space_group": "C2/m", "property": "effective masses", "method": {"name": "r²SCAN+U without spin–orbit coupling or phonons, as the bare bands' conductivity masses, averaged over each edge's carriers at 300 K", "program": "The DFT code and BoltzTraP2 26.3.1"}, "notes": ["A carrier's mass is the harmonic mean over directions.", "The distance to the next band is the least at one k-point, among the states within 0.1 eV of the edge.", "A density-of-states mass is that of one band with both spins which would hold as many carriers.", "The moments are held in their order, which a real crystal may have lost at 300 K. Another order, even of nearly the same energy, can halve or double a heavy mass.", "Values are capped at 50 mₑ. A heavier mass is only rough, and the interpolation's noise can make it far too light.", "These masses can depend strongly on the U, and with the same U two codes differed by a quarter in one of our tests. Real carriers in such a crystal may hop as small polarons, which are left out.", "Coordinates of k are in the reciprocal axes of the conventional cell.", "The remaining notes are on the crystal's structure and ground state.", "In our tests on five chlorides and bromides, the gap in r²SCAN with a U was up to 1.5 eV too narrow. We have tested no fluoride, whose gap may be several eV too narrow.", "r²SCAN+U can choose the wrong magnetic order, or give one to a crystal that really has none."], "caution": "Some of these results are doubtful; see the notes after them.", "structure": {"cell": {"a": 9.174, "b": 6.738, "c": 7.283, "beta": 109.76}, "sites": [["Fe", "2a", 0, 0, 0], ["Fe", "2c", 0, 0, 0.5], ["Fe", "4i", 0.338, 0, 0.8255], ["Fe", "4i", 0.3562, 0, 0.3468], ["O", "4i", 0.4292, 0, 0.6251], ["F", "4g", 0, 0.2913, 0], ["F", "4i", 0.12, 0, 0.3131], ["F", "4i", 0.2463, 0, 0.047], ["F", "8j", 0.1598, 0.2041, 0.6789]], "relaxed_in": "r²SCAN+U (U = 2.5 eV on Fe)", "starting_structure": "a calculated one from the Alexandria database"}, "values": {"electron_mass_mₑ": "over 50", "electron_masses_by_direction_mₑ": {"at 6° from a": "over 50", "along b": "over 50", "at 6° from the normal to the ab plane": "over 50"}, "electron_density_of_states_mass_mₑ": 22, "effective_density_of_conduction_states_at_300_K_per_cm3": 2.7e+21, "conduction_bottom_at": "zone-boundary point k = (0, 0, 0.5)", "distance_to_the_next_conduction_band_of_its_spin_eV": 0.07, "distance_to_the_conduction_bottom_of_the_other_spin_eV": 1.93, "hole_mass_mₑ": "over 50", "hole_masses_by_direction_mₑ": {"along [101]": "over 50", "along b": "over 50", "at 14° from [10−1]": "over 50"}, "hole_density_of_states_mass_mₑ": 26, "effective_density_of_valence_states_at_300_K_per_cm3": 3.2e+21, "valence_top_at": "zone-boundary point k = (0, 0, 0.5)", "distance_to_the_next_valence_band_of_its_spin_eV": 0.16, "distance_to_the_valence_top_of_the_other_spin_eV": 0.57}, "ground_state": {"method": "r²SCAN+U", "program": "dft", "energy_above_hull_meV_per_atom": 14, "magnetic_order": "ferrimagnetic"}, "notes_on_the_results": {"notes": ["Electrons, whose edge lies at the zone-boundary point k = (0, 0, 0.5): 130 mₑ at 6° from a, 170 along b and 610 at 6° from the normal to the ab plane, with a harmonic mean of 200. Their density-of-states mass, that of one band with both spins which would hold as many carriers as all their valleys do, is 22.5 mₑ. At the edge's own wavevector, the next band of its spin lies 0.08 eV higher. Among the states within 0.1 eV of the edge, that vertical distance falls to about 0.07 eV. The other spin's edge lies about 1.93 eV higher.", "Holes, whose edge lies at the zone-boundary point k = (0, 0, 0.5): 58 mₑ along [101], 660 along b and 11000 at 14° from [10−1], with a harmonic mean of 160. Their density-of-states mass, that of one band with both spins which would hold as many carriers as all their valleys do, is 25.5 mₑ. At the edge's own wavevector, the next band of its spin lies 0.22 eV lower. Among the states within 0.1 eV of the edge, that vertical distance falls to about 0.16 eV. The other spin's edge lies about 0.57 eV lower."], "on_the_method": {"known_error": "We have no test on magnets or on bands as narrow as its electrons' and holes', whose masses depend strongly on the functional and the U, and whose real carriers often hop as small polarons."}}, "run_times": {"this_property": ["r²SCAN+U single point with band energies, 5 runs (18 atoms, 192 k-points, spin-polarised): from 14 s (bands at 1 k-point) to 51 s (bands at 320 k-points) on 16 vCPUs (AMD EPYC), summing to 2.4 min.", "BoltzTraP2, band interpolation and Boltzmann transport (18 atoms, 7 bands, 72 irreducible k-points): 6 s on 4 vCPUs (AMD EPYC).", "Together these used 39 vCPU-minutes."]}}